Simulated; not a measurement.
{"formula": "BaAg2Se2", "space_group": "P-3m1", "property": "Seebeck coefficient against doping and temperature", "of": {"carriers": "electrons"}, "method": {"name": "Boltzmann equation at a constant relaxation time, on r²SCAN's bands with spin–orbit coupling and without rVV10", "program": "The DFT code and BoltzTraP2 26.3.1", "known_error": "In our only tests with gaps over 1 eV in r²SCAN, on three oxides and TiCoSb, whose gaps reach 2.2 eV, it fell short of all 14 measured coefficients, typically by a third."}, "notes": ["BoltzTraP2 interpolated the bands from 82 k-points that symmetry leaves distinct, and misses further points near the edges by about 1 meV.", "Each mass is that of one parabolic band with as many electrons and the same conductivity or Seebeck coefficient.", "The values without an axis are for grains of all orientations side by side.", "While one sign of carrier conducts, the coefficient depends on how the relaxation time changes with energy, and not on its length. The second set of values has scattering in proportion to the density of states, which in doped crystals missed measurements by more, nearly always falling short, and sometimes had the wrong sign.", "The highest power factor is sought among the dopings of 10¹⁷ to 10²¹ per cm³ that give the coefficient the carriers' own sign, and leave the Fermi level within 0.5 eV of the gap.", "Doping only moves the Fermi level in the static crystal's bands, which is crude at 10²¹ per cm³. Phonon drag and polarons are left out, and whether the crystal can be so doped or so heated isn't calculated.", "The remaining notes are on the crystal's structure and ground state.", "r²SCAN+rVV10 puts Cu's and Ag's filled d levels too high, so such a compound's gap is typically 0.6 to 1.1 eV too narrow, and can close."], "caution": "Some of these results are doubtful; see the notes after them.", "structure": {"cell": {"a": 4.512, "c": 7.425}, "sites": [["Ag", "2d", "1/3", "2/3", 0.3744], ["Ba", "1a", 0, 0, 0], ["Se", "2d", "1/3", "2/3", 0.7434]], "relaxed_in": "r²SCAN+rVV10", "starting_structure": "a calculated one from the Alexandria database"}, "values": {"net_doping_per_cm3": [1e+18, 1e+19, 1e+20, 1e+21], "seebeck_coefficient_microvolt_per_K": {"300 K": [-259, -98, -27, null], "600 K": [-351, -169, -55, null], "900 K": [-408, -220, -83, null]}, "seebeck_coefficient_with_scattering_by_density_of_states_microvolt_per_K": {"300 K": [-206, -60, -5, null], "600 K": [-292, -115, -13, null], "900 K": [-344, -158, -26, null]}, "seebeck_coefficient_by_axis_microvolt_per_K": {"a": {"300 K": [-258, -98, -26, null], "600 K": [-350, -168, -53, null], "900 K": [-406, -218, -80, null]}, "c": {"300 K": [-261, -100, -29, null], "600 K": [-354, -172, -59, null], "900 K": [-413, -225, -87, null]}}, "conductivity_over_relaxation_time_1e18_per_ohm_m_s": {"300 K": [0.17, 1.5, 11, null], "600 K": [0.15, 1.4, 10, null], "900 K": [0.14, 1.3, 10, null]}, "conductivity_over_relaxation_time_by_axis_1e18_per_ohm_m_s": {"a": {"300 K": [0.18, 1.6, 11, null], "600 K": [0.16, 1.5, 11, null], "900 K": [0.14, 1.4, 10, null]}, "c": {"300 K": [0.15, 1.4, 10, null], "600 K": [0.14, 1.3, 9.9, null], "900 K": [0.13, 1.2, 9.6, null]}}, "undoped_seebeck_coefficient_microvolt_per_K": {"600 K": -597, "900 K": -394}, "undoped_seebeck_coefficient_with_scattering_by_density_of_states_microvolt_per_K": {"600 K": -880, "900 K": -594}, "undoped_seebeck_coefficient_by_axis_microvolt_per_K": {"a": {"600 K": -587, "900 K": -392}, "c": {"600 K": -621, "900 K": -396}}, "undoped_conductivity_over_relaxation_time_1e18_per_ohm_m_s": {"600 K": 0.00012, "900 K": 0.0074}, "undoped_conductivity_over_relaxation_time_by_axis_1e18_per_ohm_m_s": {"a": {"600 K": 0.00013, "900 K": 0.0077}, "c": {"600 K": 0.00011, "900 K": 0.0067}}, "undoped_carriers_of_each_sign_per_cm3": {"600 K": 650000000000000.0, "900 K": 4.4e+16}, "fermi_level_above_the_conduction_band_bottom_eV": {"300 K": [-0.01, 0.1, 0.38, null], "600 K": [-0.08, 0.07, 0.37, null], "900 K": [-0.17, 0.03, 0.35, null]}, "conductivity_mass_in_electron_masses": {"300 K": [0.17, 0.18, 0.27, null], "600 K": [0.19, 0.2, 0.27, null], "900 K": [0.2, 0.21, 0.28, null]}, "seebeck_mass_in_electron_masses": {"300 K": [0.16, 0.16, 0.2, null], "600 K": [0.16, 0.17, 0.2, null], "900 K": [0.17, 0.18, 0.21, null]}, "highest_power_factor_over_relaxation_time_1e10_W_per_m_K2_s": {"300 K": 1.6, "600 K": 4.2, "900 K": 7.5}, "doping_at_that_power_factor_per_cm3": {"300 K": 6e+18, "600 K": 2e+19, "900 K": 3e+19}, "seebeck_coefficient_at_that_power_factor_microvolt_per_K": {"300 K": -132, "600 K": -136, "900 K": -138}, "gap_of_these_bands_eV": 1.04}, "ground_state": {"method": "r²SCAN+rVV10", "program": "dft", "energy_above_hull_meV_per_atom": 18, "magnetic_order": "none"}, "notes_on_the_results": {"notes": ["The bands have a gap of 1.04 eV, against a gap of 1.13 eV without spin–orbit coupling.", "Within 0.3 eV of their bottom, the conduction bands have minima at Γ (one valley).", "The undoped values hang on the gap, and the coefficient above all on the assumption that electrons and holes have the same relaxation time. At 600 and 900 K they hold only for a perfect crystal, since a real one's defects can outnumber so few carriers. At 600 K the coefficient can be tens of μV/K off, since the sums count no state over 18 kT from the Fermi level. At 300 K the gap is too wide for the sums to give them.", "A null Seebeck coefficient at one doping is where the Fermi level would lie over 0.5 eV beyond the gap, which wasn't calculated.", "The remaining notes are on the crystal's structure and ground state.", "The crystal lies 18 meV per atom above another structure of this formula, one built by analogy with a form of BaAg₂Te₂, in space group Pnma."]}, "run_times": {"this_property": ["r²SCAN single point, 2 runs (5 atoms): 5 s (75 k-points) and 6 s (320 k-points) on 4 vCPUs (AMD EPYC).", "r²SCAN single point with band energies, 2 runs (5 atoms, 75 k-points): 6 s (bands at 7 k-points) and 11 s (bands at 68 k-points) on 4 vCPUs (AMD EPYC).", "r²SCAN+SOC single point with band energies, 2 runs (5 atoms, 75 k-points): 10 s (bands at 9 k-points) and 17 s (bands at 40 k-points) on 4 vCPUs (Intel Xeon).", "r²SCAN+SOC single point with band energies (5 atoms, 75 k-points, bands at 57 k-points): 9 s on 16 vCPUs (Intel Xeon).", "BoltzTraP2, band interpolation and Boltzmann transport (5 atoms, 6 bands, 82 irreducible k-points): 4 s on 4 vCPUs (AMD EPYC).", "BoltzTraP2, band interpolation and search for valleys (5 atoms, 6 bands, 82 irreducible k-points): 3 s on 4 vCPUs (AMD EPYC).", "Together these used 6.5 vCPU-minutes."]}}